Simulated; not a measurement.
{"formula": "Li4PdP2S8", "space_group": "P-1", "property": "relaxed structure and formation energy", "method": {"name": "r²SCAN", "program": "dft", "known_error": "On compounds other than oxides and halides in our tests, it missed measured formation enthalpies by 0.06 eV per atom and volumes by 1.6% on average. Its competing phases and elements may have used any of our builds. Put on one zero, their energies agreed within 0.13 meV per atom in nine of ten, but about one magnetic run in fifty ended in another state."}, "notes": ["A learned potential took the relaxation's first steps, and DFT finished it. No distortion of lower symmetry was looked for, except any that an order of spins or orbitals brings, so the crystal may be unstable against one.", "The hull is built from a list of measured and predicted phases of these elements, in the same method. Most of those were relaxed by a learned potential and then loosely by DFT, which in a few left the potential's cell as it was.", "In our tests the cohesive energies of 22 transition metals missed by 0.4 eV per atom on average, and a compound carries its elements' errors in proportion.", "A label such as Li1 counts that element's sites, in the structure's order.", "Our list of phases has no other structure of this formula, so none was compared.", "The gap in r²SCAN is typically 20 to 30% too narrow, by our tests."], "structure": {"cell": {"a": 6.914, "b": 6.657, "c": 6.867, "alpha": 87.32, "beta": 83.97, "gamma": 84.15}, "sites": [["Li", "2i", 0.1845, 0.4258, 0.133], ["Li", "2i", 0.3052, 0.8613, 0.5458], ["Pd", "1a", 0, 0, 0], ["P", "2i", 0.1875, 0.3019, 0.6895], ["S", "2i", 0.0938, 0.7939, 0.2685], ["S", "2i", 0.1741, 0.5898, 0.7769], ["S", "2i", 0.307, 0.1102, 0.9013], ["S", "2i", 0.3325, 0.2391, 0.4261]], "relaxed_in": "r²SCAN", "before_relaxation": {"source": "a calculated one from the Open Quantum Materials Database", "space_group": "P-1", "cell": {"a": 6.661, "b": 6.701, "c": 6.985, "alpha": 86.55, "beta": 83.78, "gamma": 84.29}, "sites": [["Li", "2i", 0.1923, 0.4211, 0.1296], ["Li", "2i", 0.303, 0.8618, 0.5237], ["Pd", "1a", 0, 0, 0], ["P", "2i", 0.187, 0.3106, 0.6936], ["S", "2i", 0.1089, 0.7807, 0.2526], ["S", "2i", 0.179, 0.5984, 0.7704], ["S", "2i", 0.3148, 0.126, 0.9072], ["S", "2i", 0.3292, 0.2375, 0.4328]]}}, "values": {"formation_energy_eV_per_atom": -0.865, "energy_above_hull_meV_per_atom": 24, "cohesive_energy_eV_per_atom": 3.59, "band_gap_eV": 1.85, "gap_is_direct": false, "least_direct_gap_eV": 2.09, "density_g_per_cm3": 2.41, "volume_Å3_per_atom": 20.83, "magnetic_order": "none", "dimensions_of_bonding": 3, "is_polar": false, "nearest_neighbours_Å": {"P–S": 2.01, "Pd–S": 2.34, "Li–S": 2.5}, "neighbours": {"Li1": "5 S at 2.50 to 2.71 Å [distorted LiS₅ square pyramid]", "Li2": "5 S (4 at 2.52 to 2.63 and 1 at 3.02 Å) [distorted LiS₅ square pyramid; 1 more S at 3.57 Å]", "Pd": "6 S (2 at 2.34, 2 at 2.35 and 2 at 3.25 Å) [PdS₄ square, angles 83 to 97°]", "P": "4 S at 2.01 to 2.10 Å", "S1": "1 P at 2.10 Å, 1 Pd at 2.35 Å and 2 Li at 2.60 and 2.65 Å", "S2": "1 P at 2.03 Å, 3 Li (1 at 2.50, 1 at 2.52 and 1 at 2.64 Å) and 1 Pd at 3.25 Å", "S3": "1 P at 2.07 Å, 1 Pd at 2.34 Å (P–S–Pd 90°) and 2 Li at 2.71 and 3.02 Å", "S4": "1 P at 2.01 Å and 3 Li (1 at 2.55, 1 at 2.57 and 1 at 2.63 Å)"}, "shortest_distances_of_other_pairs_Å": {"Pd–P": 3.13, "Li–P": 3.14, "Li–Li": 3.33, "Li–Pd": 3.42}, "lowest_mixture_of_other_formulas": [{"formula": "Li4P2S6", "space_group": "P-3m1", "share_of_atoms": 0.8, "formation_energy_eV_per_atom": -1.025}, {"formula": "PdS2", "space_group": "Pbca", "share_of_atoms": 0.2, "formation_energy_eV_per_atom": -0.344, "structure_is_from": "the Materials Project"}], "energy_above_that_mixture_meV_per_atom": 24}, "notes_on_the_results": {"notes": ["Through its 5 S, Li1 shares edges with 1 Li, 2 Pd and 2 P, and corners with 6 Li (Li–S–Li 112 to 154°) and 1 P. Through its 5 S, Li2 shares edges with 1 Li, 1 Pd and 1 P, and corners with 6 Li (Li–S–Li 112 to 154°), 1 Pd and 3 P. Through its 6 S, Pd shares edges with 6 Li and 2 P, and corners with 2 Li and 2 P. Through its 4 S, P shares edges with 3 Li and 1 Pd, and corners with 4 Li and 1 Pd.", "The formation energy is relative to bcc Li, fcc Pd (ferromagnetic in r²SCAN, unlike the real metal; the moments lower that metal by about 10 meV per Pd atom), black P (measured enthalpies usually start from red P or else from white P, which lies higher) and orthorhombic S₈.", "No moments survive from a start with parallel spins.", "The band gap is indirect, from Γ to the zone-boundary point k = (0.5, 0, 0.5). The least direct gap lies at the zone-boundary point k = (0.5, 0.5, 0). Here k is in the reciprocal axes of the conventional cell."]}, "run_times": {"relaxation_and_ground_state": ["The learned potential PET-MAD, first guess at the structure, which DFT may not use (15 atoms): 21 s on 4 vCPUs (AMD EPYC).", "r²SCAN single point, 2 runs (15 atoms): 9 s (36 k-points, spin-polarised) and 15 s (128 k-points) on 16 vCPUs (Intel Xeon).", "r²SCAN relaxation (15 atoms, 36 k-points, 6 steps): 11 s on 16 vCPUs (Intel Xeon).", "r²SCAN single point with band energies, 2 runs (15 atoms, 36 k-points): 8 s (bands at 43 k-points) and 16 s (bands at 124 k-points) on 16 vCPUs (Intel Xeon).", "Together these used 17 vCPU-minutes."]}}